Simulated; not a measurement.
{"property": "migration barrier of a dopant or an impurity", "host": "HfSiO4", "host_structure": "zircon-type", "guest": "Mn", "defect": "interstitial Mn", "charge": 0, "unpaired_electrons": 3, "choice_of_charge": "A rough first look in r²SCAN tried the charges +3, +2, +1 and 0. This one was taken as the lowest of those over part of the gap. It needn't be the stable one at a given Fermi level.", "definition": "The highest point of the lowest path that was found on which the guest can travel without end in at least one direction, counted from the defect's lowest form (a form is a relaxed local minimum), at a fixed charge and spin. As for diffusion in equilibrium, the path needn't pass through that form, though a guest that starts there has to get out of it first. The guest may take a host atom's site while that atom stays beside it (within 3.3 Å for the lowest form, unless the path has a lower one, and about 4.7 Å on the way, or 0.3 Å more in the larger cell). It leaves out the energy to form the defect, and any trapping at others.", "method": "Plane-wave PAW DFT in our DFT code, on the host's r²SCAN lattice, with the supercell fixed and all atoms free. Forms were relaxed from many starts and joined by climbing-image elastic bands, in r²SCAN at 420 eV, in 96 sites with one mean-value k-point. The search then went on from its low forms and hops in 324 sites with the Γ point. In all it took 96 relaxations and 58 bands in r²SCAN. r²SCAN's barrier is from single points on the deciding structures, at 520 eV with one mean-value k-point. HSE06's adds to each of those the change from r²SCAN to HSE06 in the 96-site cell, where both relaxed the forms and the bands. HSE06 had no search of its own. The number of unpaired electrons was held, and a path on which it changes could be lower. There is no zero-point, thermal, spin–orbit or added dispersion term.", "known_errors": "Against measured barriers of interstitials, r²SCAN missed 13 in covalent semiconductors, mostly silicon, by 0.11 eV on average (at worst 0.75 too low); 5 of H, Li and He in TiO₂, SnO₂ and In₂O₃ by 0.42 eV on average (at worst 1.15 too low); and 10 loosely measured ones, most in nitrides, by 0.43 eV on average (at worst 1.15 too low). HSE06 did about as well. None was of a halogen or in HfO₂, ZrO₂ or Al₂O₃, and a measured barrier can include trapping or be along a harder direction. The search can miss a lower form or path. A second one, with other random starts and twice the effort, moved 3 of 97 barriers by over 0.1 eV. VASP, on the same structures, came within 0.02 eV of 18 r²SCAN barriers of closed-shell defects in hosts with a gap, on average, and 0.11 at worst.", "migration_barrier_eV": {"r2SCAN": 0.03, "HSE06": 0.06}, "r2SCAN_barrier_is_for_travel": "along [0 0 1]", "directions": {"about": "These are r²SCAN's as relaxed, and those by extent count from form A. Directions and planes are in the conventional cell, and stand for their equivalents, which together may span more dimensions than one path does. All but the lowest had a lighter search, and so are upper bounds.", "r2SCAN_barriers_by_extent_of_travel_eV": {"along [0 0 1]": 0.03, "in all three dimensions": 2.7}}, "path": {"about": "Structures and energies here are r²SCAN's as relaxed, before the final single points, and energies count from form A. A letter stands for all of a form's copies by symmetry, and a hop may be taken either way. Up to five of the lowest forms are listed, with those on the path. Other atoms than those named may lie well off their sites.", "forms": {"A": {"r2SCAN_energy_eV": 0.0, "is": "Mn between the sites. Nearest to the guest are 4 O at 2.05 to 2.13 Å, 2 O at 2.45 to 2.49 Å and 2 Hf at 2.52 to 2.53 Å."}, "B": {"r2SCAN_energy_eV": 0.02, "is": "Mn between the sites. Nearest to the guest are 4 O at 1.98 to 2.14 Å."}}, "hops": [{"hop": 1, "between": ["A", "A"], "largest_moves": "Mn by 1.4 Å", "r2SCAN_energies_along_it_eV": [0.0, 0.03, 0.03, 0.02, 0.0], "is_the_highest": true, "its_moments_or_occupations_change_on_the_way": true}], "a_sequence_of_hops_that_repeats": [1], "at_the_highest_saddle": "Nearest to the guest are 4 O at 2.01 to 2.18 Å, 1 O at 2.46 Å, 1 Si at 2.49 Å and 1 Hf at 2.51 Å."}, "other_spins_with_energies_over_this_lowest_form": [{"unpaired_electrons": 1, "lowest_form_eV": {"r2SCAN_in_the_smaller_cell": 0.39}, "top_of_its_path_eV": {"r2SCAN_in_the_smaller_cell": 0.94}}], "r2SCAN_as_relaxed_by_sites_in_the_supercell_eV": {"96": 0.02, "324": 0.03, "96, for the larger cell's form and saddle": 0.02}, "structures": {"about": "The cells are the host's r²SCAN ones. The atoms are those within 4.5 Å of the guest, in Å from it, as r²SCAN relaxed them. The saddle needn't lie beside the lowest form.", "space_group": "I4_1/amd (141)", "conventional_cell_ang": [[6.582, 0.0, 0.0], [0.0, 6.582, 0.0], [0.0, 0.0, 5.971]], "supercell_ang": [[-9.872, 9.872, 8.957], [9.872, -9.872, 8.957], [9.872, 9.872, -8.957]], "lowest_form": ["Mn 0.00 0.00 0.00", "O 1.95 0.56 -0.26", "O -1.94 0.56 0.33", "O -0.44 -1.70 -1.16", "O 0.46 -1.69 1.22", "O -0.44 1.68 -1.72", "O 0.45 1.68 1.79", "Hf 1.73 -1.67 -0.75", "Hf -1.72 -1.66 0.82", "Si -1.75 1.79 -0.73", "Si 1.75 1.79 0.80", "O 1.66 -0.37 -2.62", "O -1.64 -0.37 2.68", "Si -1.68 -1.62 -2.21", "Si 1.69 -1.62 2.27", "Hf 1.69 1.72 -2.21", "Hf -1.68 1.72 2.28", "O 1.67 2.96 -0.30", "O -1.67 2.97 0.37", "O -2.89 -1.63 -1.14", "O 2.90 -1.63 1.21", "O -1.66 -0.37 -3.26", "O 1.67 -0.37 3.32", "O -2.89 1.80 -1.86", "O 2.90 1.80 1.92", "O -1.64 -3.72 0.39", "O 1.65 -3.73 -0.32", "O 1.69 -2.82 -2.66", "O 3.80 -1.57 -1.13", "O -1.68 -2.82 2.72", "O -3.79 -1.57 1.20", "Si 1.66 -1.58 -3.70", "Si -1.64 -1.58 3.77", "Hf -1.65 1.70 -3.72", "O 0.43 1.70 -4.09", "Hf 1.66 1.70 3.78"], "highest_saddle": ["Mn 0.00 0.00 0.00", "O -0.41 1.95 -0.29", "O 1.87 -0.43 0.67", "O -0.47 -1.86 -0.85", "O -1.72 -0.50 1.25", "O 1.71 0.46 -1.71", "Si -1.73 -1.78 0.21", "Hf 1.78 1.75 0.22", "Hf 1.72 -1.66 -1.30", "Si -1.65 1.72 -1.32", "O 0.49 1.68 2.11", "O -1.58 0.44 -2.33", "Hf -1.60 1.68 1.68", "Si 1.72 -1.67 1.72", "O 0.47 -1.63 2.74", "O -2.83 1.66 -0.22", "O 1.70 -2.87 0.62", "O -2.89 -1.70 -0.90", "O 0.46 -1.62 -3.18", "O -1.69 -2.93 1.32", "Hf -1.63 -1.66 -2.80", "Si 1.70 1.68 -2.78", "O 1.76 2.91 -1.73", "O -1.59 0.43 3.58", "Hf -1.62 -1.66 3.21", "Si 1.70 1.67 3.19", "O 2.94 1.72 2.14", "O -1.69 2.89 -2.43", "O 3.84 1.64 -0.20", "O 1.68 3.81 0.61", "O 0.47 1.68 -3.84", "O 3.79 -1.66 -0.89", "O -1.64 3.76 1.30", "O 2.91 -1.69 2.81", "O 1.68 -3.74 -1.71"]}, "warnings_in_any_run_including_those_set_aside": {"cutoff_below_recommended": "The cutoff of 420 eV is below the recommended 500 eV.", "changed_orbitals": "An atom's p, d or f electrons moved to other orbitals or atoms between two SCF runs.", "changed_spin": "The magnetic moment of an atom or the cell changed by 0.8 Bohr magnetons between two SCF runs.", "neb_electronic_states": "The barrier may be based on energies from two different electronic states.", "lost_moment": "An atom or the cell lost its initial magnetic moment.", "neb_end_point": "The last end point is at least 1.536 eV higher than another geometry on the same side of the energy maximum, so the barrier from this end point is underestimated."}, "run_times": ["a first look at one charge, with several r²SCAN relaxations side by side, in our DFT code (97 atoms): 977 s on 16 vCPUs (AMD EPYC).", "a stretch of the search, which is many r²SCAN relaxations and elastic bands, in our DFT code, 8 runs (97 atoms): 1,600 to 8,929 s each on 16 vCPUs (AMD EPYC, Intel Xeon).", "r²SCAN single point, in our DFT code, 6 runs (97 atoms): 27 to 55 s each on 16 vCPUs (AMD EPYC, Intel Xeon).", "a stretch of the search, which is many r²SCAN relaxations and elastic bands, in our DFT code (325 atoms): 4,438 s on 32 vCPUs (AMD EPYC).", "r²SCAN single point, at the higher cutoff and on the finer mesh, in our DFT code, 3 runs (325 atoms): 333 to 348 s each on 16 vCPUs (AMD EPYC).", "relaxations in r²SCAN and then in HSE06, in our DFT code, 2 runs (97 atoms): 205 to 357 s each on 16 vCPUs (AMD EPYC).", "elastic bands in r²SCAN and then in HSE06, with their ends' relaxations, in our DFT code (97 atoms): 1,814 s on 16 vCPUs (AMD EPYC).", "HSE06 single point, in our DFT code (97 atoms): 105 s on 16 vCPUs (AMD EPYC)."]}